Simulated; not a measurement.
{"formula": "Ce15B8N25", "space_group": "R-3c", "property": "relaxed structure and ground state", "method": {"name": "RPBE", "program": "dft", "in_general": "The crystal is relaxed with density functional theory in a plane-wave PAW code, using RPBE, a GGA functional, with spin. DFT starts from a learned potential's guess (PET-MAD or PET-OMat) where that lies near the starting structure, and from the starting structure too where the guess goes far. A few collinear magnetic orders are tried wherever a moment survives, and the relaxation keeps the starting symmetry unless such an order lowers it. All this is at 0 K, for perfectly ordered crystals, without zero-point energy, spin–orbit coupling, a Hubbard U or long-range dispersion forces."}, "notes": ["Ce's 4f electrons are in the valence. Functionals often place such levels poorly, and we haven't tested RPBE on them."], "structure": {"cell": {"a": 14.277, "c": 21.045}, "sites": [["Ce", "18e", 0.1475, 0, 0.25], ["Ce", "36f", 0.0029, 0.2618, 0.8377], ["Ce", "36f", 0.0184, 0.1601, 0.0713], ["B", "12c", 0, 0, 0.1647], ["B", "36f", 0.0251, 0.4643, 0.627], ["N", "6b", 0, 0, 0], ["N", "36f", -0.0002, 0.2071, 0.9558], ["N", "36f", 0.0074, 0.4815, 0.4218], ["N", "36f", 0.0206, 0.1113, 0.8351], ["N", "36f", 0.0506, 0.4581, 0.8209]], "relaxed_in": "RPBE", "starting_structure": "a measured one from the Crystallography Open Database", "before_relaxation": {"space_group": "R-3c", "cell": {"a": 14.5, "c": 21.155}, "sites": [["Ce", "18e", 0.1494, 0, 0.25], ["Ce", "36f", 0.0018, 0.2597, 0.8373], ["Ce", "36f", 0.0161, 0.158, 0.0719], ["B", "12c", 0, 0, 0.165], ["B", "36f", 0.029, 0.469, 0.626], ["N", "6b", 0, 0, 0], ["N", "36f", 0.003, 0.207, 0.957], ["N", "36f", 0.0077, 0.4833, 0.4203], ["N", "36f", 0.0147, 0.1063, 0.8333], ["N", "36f", 0.044, 0.453, 0.821]]}}, "values": {"volume_Å3_per_atom": 12.9, "density_g_per_cm3": 6.81, "formation_energy_eV_per_atom": -1.24, "band_gap_eV": 0.0, "magnetic_order": "ferromagnetic", "net_spin_moment_μB_per_formula_unit": 6.89, "largest_atomic_spin_moment_μB": 0.46}, "measured": ["The calculation began from the structure of COD 1511691 (Gaude et al., Journal of Solid State Chemistry, 1985, doi:10.1016/0022-4596(85)90311-1)."], "notes_on_the_results": {"notes": ["Relaxed Ce₁₅B₈N₂₅: space group R-3c, 96 atoms in the primitive cell, 12.90 Å³ per atom, 6.81 g/cm³", "Neighbours: Ce1 has 8 N at 2.41 to 2.77 Å, 4 B (2 at 2.77 and 2 at 2.79 Å) and 10 Ce at 3.65 to 3.77 Å. Ce2 has 8 N at 2.29 to 2.87 Å, 5 B (3 at 2.85 to 3.00 and 2 at 3.72 to 3.92 Å) and 9 Ce at 3.58 to 3.94 Å. Ce3 has 9 N at 2.31 to 3.03 Å, 5 B (3 at 2.92 to 2.97 and 2 at 3.76 to 3.93 Å) and 9 Ce at 3.58 to 3.94 Å. B1 and B2 have 3 N at 1.46 to 1.49 Å. N1 has 6 Ce at 2.64 Å. N2, N3, N4 and N5 have 1 B at 1.46 to 1.49 Å and 5 Ce at 2.29 to 3.03 Å.", "Formation energy: −1.240 eV per atom, from fcc Ce (space group Fm-3m), α-rhombohedral B (space group R-3m) and N₂ molecules.", "Magnetism: undecided, since a doubled cell would be over our limit of 160 atoms, and so no order that alternates from cell to cell was tried. The results here are for the lowest order that was found without doubling the cell, which is ferromagnetic, with a net moment of 6.89 μB per formula unit (μ₀M = 0.130 T). There too, the lowest states are too close to rank with confidence. The pairs that N bridges at over 140° are Ce–N–Ce at 5.16 to 5.51 Å (154 to 180°). The moments within atomic spheres, whose radii are about 0.4 of each atom's shortest bond and so grow with it, are Ce1 0.46, Ce2 0.38, Ce3 0.39, N1 −0.06 μB. DFT often gives a metal weak moments that the real one lacks, so these may not be real.", "This is the lowest state found from 78 collinear starts. On the structure relaxed from parallel spins, rougher runs with fewer k-points give the states these energies in meV per Ce: parallel, 0; parallel on Ce1, Ce2 and Ce3 with the smaller Ce1 opposed (0.4 μB on only 93% of the Ce), +0.4; parallel on Ce1, Ce2 and Ce3 with the smaller Ce1 opposed (0.4 μB on only 87% of the Ce), +0.5. With each relaxed and with the full k-points, the best other state lies 1.7 meV per Ce higher. The list leaves out further states, from +0.8 up.", "Band gap (RPBE): none, so it is a metal. The density of states at the Fermi level, averaged over about 0.1 eV, is 1.13 per eV per atom. Its spin polarisation is 81%, in favour of the majority spin. It is on the verge of being a half-metal, and isn't counted as one: the minority spin has a gap of 0.11 eV, with the Fermi level within 0.05 eV of its upper edge."]}, "run_times": {"this_calculation": ["The learned potential PET-MAD, first guess at the structure, which DFT may not use (96 atoms): 20 s on 4 vCPUs (AMD EPYC).", "RPBE single point, 43 runs (96 atoms): from 34 s (32 k-points, light settings) to 59 min (72 k-points, spin-polarised) on 16 vCPUs, summing to 19 h.", "RPBE single point, 44 runs (96 atoms, 32 k-points, spin-polarised, light settings): 7.8 to 89 min each on 32 vCPUs, summing to 30 h.", "RPBE relaxation, 6 runs (96 atoms, 50 k-points): from 12 min (8 steps) to 15 h (spin-polarised, 7 steps) on 16 vCPUs, summing to 19 h.", "RPBE relaxation (96 atoms, 50 k-points, spin-polarised, 7 steps): 7.4 h on 32 vCPUs (AMD EPYC).", "RPBE single point, with its SCF unconverged, 27 runs (96 atoms, spin-polarised): from 27 min (32 k-points, light settings) to 83 min (72 k-points) on 16 vCPUs, summing to 22 h.", "RPBE single point, stopped by an error (96 atoms, 32 k-points, spin-polarised, light settings): 52 min on 16 vCPUs (Intel Xeon).", "RPBE single point, out of memory, 2 runs (96 atoms, spin-polarised): 2 s (32 k-points, light settings) and 5 s (72 k-points) on 32 vCPUs (Intel Xeon).", "RPBE relaxation, with its SCF unconverged, 2 runs (96 atoms, 50 k-points, spin-polarised): 1.7 to 3.4 h each on 16 vCPUs (Intel Xeon).", "RPBE relaxation, out of memory (96 atoms, 50 k-points, spin-polarised): 5 s on 32 vCPUs (AMD EPYC).", "RPBE single point with band energies, 2 runs (96 atoms, 80 k-points, spin-polarised): 7.8 min (bands at 9 k-points) and 34 min (bands at 42 k-points) on 16 vCPUs.", "Together these used 2269 vCPU-hours."]}}